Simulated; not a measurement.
{"formula": "Ta2VTe6", "space_group": "C2/m", "property": "Bader charges", "method": {"name": "r²SCAN+rVV10, with Bader's analysis of the density", "program": "our DFT code", "known_error": "In our tests on over 100 crystals, our DFT code's and VASP's mean charges of an element differed by 0.01 e in the median, and by about 0.3 e at most, in perchlorates, where our DFT code's match a calculation with all the electrons."}, "notes": ["A Bader charge is not an oxidation state: in a salt it's usually smaller, and in an alloy it also counts how the atoms share the space.", "Our own script averages the atoms' charges, and gives any maximum of the density on a bond between two like atoms of a non-metal or metalloid to those atoms.", "Electrons between the atoms, as in an electride, count as an atom's unless the density has a maximum there.", "The values leave out spin–orbit coupling.", "The remaining notes are on the crystal's structure and ground state.", "r²SCAN+rVV10 can give a metal moments that are too large, or that the real one lacks, and can choose the wrong order."], "caution": "The crystal's structure or ground state is in some doubt; see the notes after the results.", "structure": {"cell": {"a": 17.636, "b": 3.711, "c": 8.206, "beta": 110.09}, "sites": [["Ta", "4i", 0.3494, 0, 0.6914], ["V", "2a", 0, 0, 0], ["Te", "4i", 0.1653, 0, 0.0711], ["Te", "4i", 0.173, 0, 0.5776], ["Te", "4i", 0.4928, 0, 0.25]], "relaxed_in": "r²SCAN+rVV10", "starting_structure": "a calculated one from the Alexandria database"}, "values": {"mean_charges_e": {"Ta": 1.39, "V": 1.09, "Te": -0.65}, "mean_basin_volumes_Å3": {"Ta": 15.6, "V": 12.0, "Te": 34.8}}, "ground_state": {"method": "r²SCAN+rVV10", "program": "our DFT code", "energy_above_hull_meV_per_atom": 32, "magnetic_order": "antiferromagnetic"}, "notes_on_the_results": {"notes": ["The remaining notes are on the crystal's structure and ground state.", "In its magnetic order, a distortion shifts atoms by up to 0.01 Å, which is averaged out in the structure that is given."]}, "run_times": {"this_property": ["Our DFT code, r²SCAN+rVV10 single point with Bader charges (18 atoms, 210 k-points, spin-polarised): 1.9 min on 16 vCPUs (AMD EPYC)."]}}